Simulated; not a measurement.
{"material": "amorphous SiO₂/largely crystalline HfO₂ with an oxide layer of 75% C and 25% Ag", "family": "dipole layers between amorphous silica and largely crystalline hafnia", "design": {"dopant": "C", "codopant": "Ag", "share": 25}, "added_cations_1e14_per_cm2": {"Ag": 1.81, "C": 5.44}, "method": "Learned potentials made this structure. NEP89 quenched the two films, and PET-MAD relaxed them, and then, with every mass set to 25 u, melted the middle of the stack at 5000 K, held it at 3200 K for 4.5 ps, cooled it to 1400 K in 9 ps and then to 100 K, and relaxed it. r²SCAN at 500 eV (PAW, Γ point, dipole correction) then relaxed it for up to 12 steps, towards 0.12 eV/Å. Atoms tagged 0 stayed where the potentials put them, and those tagged 2 moved as one body. The undoped stacks' and crystalline oxides' values were calculated beforehand in the DFT code, with the same PAW files. A threshold shift is the vacuum step of a blank, which is the same stack with a layer of HfO₂, less this stack's. In trials with C alone, no chain of bonds joined the silica to the hafnia in 12 of 16 cells. The shift of such a cell is that of two separate faces with the oxide between them, and not of a bonded gate stack. About half of the carbon was free CO₂.", "check_against_measurements": "This method missed its check: for six elements, differences between mean shifts were 0.32 V off, where 0.25 was allowed and predicting no change gives 0.44. That supports a large change's direction, and not its size. The other quantities are unchecked. No measured shift was compared for Ag. No measured shift was compared for C.", "limits": "There is no silicon channel, gate metal or fixed charge, and the layer was put at the interface by hand. The potentials have no explicit long-range electrostatics. PET-MAD's energies favour large dipoles more than r²SCAN's do, so it probably exaggerates differences between layers. The slab's free faces can set its gap. The melt's height is fixed by an assumed volume for each oxide, which the added thickness mostly repeats.", "note": "This is one small glass. Its step scatters from glass to glass by 0.6 to 1.2 V, depending on the layer, so only the mean of many is a prediction. A state's shares are as the DFT code divides it among the atoms, and another division would give other shares.", "zero_of_the_shifts": "The blank only adds HfO₂ to HfO₂, which should shift nothing, yet its vacuum step lies 0.26 ± 0.05 V from that of the stack with no layer, for an unknown cause. So the zero of these shifts is unsure by about that much, and those from the blank were mostly more negative than the measured ones.", "threshold_shift_of_all_cells_V": {"mean": -0.97, "standard_error": 0.121, "cells": 117, "mean_from_the_stack_with_no_layer": -0.696}, "r2SCAN": {"vacuum_step_hafnia_less_silica_eV": -1.168, "slab_gap_eV": 3.127, "highest_filled_state_shares": {"O": 0.3, "Si": 0.01, "Hf": 0.02, "C": 0.01, "Ag": 0.67}, "lowest_empty_state_shares": {"O": 0.46, "Si": 0.02, "Hf": 0.09, "C": 0.09, "Ag": 0.34}, "threshold_shift_V": -0.534, "largest_force_left_eV_per_angstrom": 0.859, "dopants": {"Ag": {"effective_coordination_number": 1.9, "oxygen_bond_angstrom": 2.125, "share_of_its_oxygens_on_Si": 0.67, "share_of_its_oxygens_on_Hf": 0.33}, "C": {"effective_coordination_number": 2.14, "oxygen_bond_angstrom": 1.18, "share_of_its_oxygens_on_Si": 0.08, "share_of_its_oxygens_on_Hf": 0.31}}, "Si_O_Si_bridges": 47, "oxygens_on_one_Si": 2, "O_O_bonds": 0}, "structure_from_the_learned_potentials": {"cell_angstrom": [10.5, 10.5, 30.0], "elements": "O O O O O Si Si Si Si O Si Si O O O O O O O O Si Si O O Si Si O O O O Si O O Si Si O O Si O O Si Si Si Si O Si O O O O O O Si Si O O O Si O O O O O Si O O O O O Si O O Hf O Hf Hf Hf Hf O O O O O O O O O O O Hf O O O O O O O O O O O O O O Hf Hf Hf O O O O O Hf Hf Hf O O O O O Hf Hf Hf Hf Hf Hf O Hf O Hf Hf O O O O O Hf Hf O O Hf O O O C O C O C C O O O O O Ag Ag C O C O O O O O", "tags": "011010011110010011100101011000111100001111111011100001110000000000111001221111211121211221222121121212211212212121211212122122221122111121222112111111111111111111111", "positions_angstrom": [[1.5, 6.109, 8.675], [1.57, 7.757, 11.764], [0.734, 1.384, 11.82], [9.453, 1.032, 5.348], [10.096, 9.538, 11.907], [4.208, 8.184, 6.354], [9.647, 2.476, 6.143], [10.466, 8.008, 11.524], [2.183, 1.987, 11.31], [5.75, 10.299, 11.159], [8.27, 4.616, 9.476], [3.072, 6.487, 8.542], [7.533, 4.379, 8.045], [1.978, 1.738, 9.734], [8.498, 3.562, 5.73], [2.8, 2.696, 7.668], [4.902, 4.143, 12.9], [3.168, 5.972, 12.601], [6.928, 7.988, 11.505], [9.347, 2.106, 7.706], [7.524, 4.675, 6.458], [3.085, 7.147, 11.523], [7.769, 8.031, 7.787], [7.578, 5.701, 10.477], [6.704, 9.218, 7.817], [0.013, 6.555, 8.904], [9.315, 7.025, 12.202], [3.265, 4.152, 5.583], [8.193, 6.123, 6.074], [9.105, 8.671, 5.547], [3.269, 4.398, 13.026], [7.334, 3.286, 12.749], [9.48, 0.503, 9.79], [7.564, 2.418, 11.408], [9.963, 10.041, 5.86], [0.976, 9.902, 5.34], [5.645, 8.907, 6.632], [2.952, 1.328, 8.532], [6.131, 2.164, 10.637], [6.586, 4.14, 15.035], [7.758, 6.64, 11.801], [5.673, 8.732, 10.814], [9.883, 0.556, 11.361], [6.39, 4.419, 13.388], [8.812, 9.373, 15.763], [2.338, 2.895, 6.111], [8.515, 1.215, 11.966], [3.484, 6.528, 10.082], [10.258, 7.736, 9.958], [3.351, 7.867, 7.707], [0.69, 3.065, 5.979], [9.98, 10.101, 7.482], [4.397, 5.188, 6.221], [4.979, 1.022, 10.468], [5.858, 8.785, 9.192], [7.038, 5.863, 13.043], [5.934, 4.643, 6.018], [2.359, 10.478, 5.956], [3.961, 5.355, 7.79], [3.424, 9.337, 5.534], [2.252, 0.192, 7.588], [2.692, 1.472, 5.361], [4.458, 0.77, 8.796], [8.807, 7.499, 6.68], [10.143, 7.243, 7.543], [4.354, 6.725, 5.606], [3.567, 7.697, 15.182], [9.746, 5.18, 9.204], [8.411, 3.237, 10.299], [9.003, 0.622, 8.264], [7.481, 0.161, 7.834], [5.422, 5.586, 16.352], [3.95, 5.014, 24.231], [5.1, 3.263, 24.656], [8.177, 8.512, 20.518], [5.757, 3.286, 19.062], [0.198, 10.244, 19.402], [0.176, 3.256, 18.921], [10.35, 3.273, 24.66], [1.519, 8.552, 19.032], [4.026, 6.792, 20.788], [1.869, 3.268, 20.942], [2.658, 3.271, 24.606], [0.632, 7.045, 16.858], [5.42, 5.014, 22.842], [9.304, 6.788, 20.799], [6.757, 8.505, 19.082], [5.419, 8.516, 22.839], [10.346, 10.272, 24.654], [5.532, 10.221, 19.372], [7.904, 10.27, 24.605], [7.946, 8.52, 22.648], [5.421, 1.518, 22.837], [4.372, 4.753, 19.384], [2.655, 10.268, 24.602], [1.485, 1.44, 18.999], [9.539, 5.143, 18.911], [2.699, 1.523, 22.647], [9.299, 10.249, 20.86], [2.697, 8.522, 22.642], [6.803, 1.411, 18.959], [5.097, 10.266, 24.652], [5.095, 6.764, 24.654], [9.33, 3.254, 20.563], [5.508, 6.748, 19.416], [1.285, 10.273, 23.129], [2.772, 1.434, 20.508], [7.948, 5.019, 22.65], [10.346, 6.769, 24.656], [9.517, 1.35, 18.911], [7.903, 6.773, 24.605], [6.759, 6.774, 20.999], [6.539, 3.267, 23.13], [8.189, 1.504, 20.463], [1.288, 3.273, 23.131], [4.029, 10.239, 20.715], [6.837, 5.148, 18.988], [7.95, 1.522, 22.649], [6.765, 10.266, 20.98], [7.907, 3.27, 24.607], [2.76, 5.11, 20.512], [3.948, 8.516, 24.228], [9.198, 8.519, 24.233], [8.216, 5.025, 20.469], [6.534, 6.766, 23.13], [9.201, 5.019, 24.234], [2.654, 6.771, 24.598], [3.953, 1.516, 24.23], [6.636, 0.936, 15.32], [0.204, 6.784, 19.309], [6.536, 10.268, 23.13], [0.169, 8.522, 22.843], [1.51, 10.258, 20.998], [6.769, 3.269, 20.894], [1.494, 6.78, 20.956], [4.335, 1.87, 19.361], [9.202, 1.522, 24.234], [2.924, 8.512, 20.465], [0.171, 1.525, 22.843], [2.699, 5.016, 22.645], [1.284, 6.77, 23.127], [10.326, 3.229, 17.041], [3.674, 1.264, 11.435], [0.169, 5.02, 22.841], [5.866, 4.473, 16.189], [5.848, 3.462, 16.99], [2.961, 0.571, 14.524], [2.831, 4.108, 14.491], [9.251, 10.375, 15.376], [6.048, 0.426, 16.161], [5.754, 8.343, 14.769], [3.621, 1.166, 15.27], [2.308, 10.462, 13.789], [4.337, 8.469, 18.935], [1.5, 5.066, 18.985], [1.289, 3.722, 15.714], [8.571, 3.452, 15.928], [4.667, 7.993, 14.975], [9.55, 8.542, 18.948], [0.966, 8.107, 16.51], [4.28, 8.269, 11.573], [5.459, 10.392, 17.016], [9.692, 0.884, 15.016], [1.256, 9.166, 16.167], [2.45, 3.469, 11.905]]}, "structure_after_r2SCAN": {"cell_angstrom": [10.5, 10.5, 30.0], "elements": "O O O O O Si Si Si Si O Si Si O O O O O O O O Si Si O O Si Si O O O O Si O O Si Si O O Si O O Si Si Si Si O Si O O O O O O Si Si O O O Si O O O O O Si O O O O O Si O O Hf O Hf Hf Hf Hf O O O O O O O O O O O Hf O O O O O O O O O O O O O O Hf Hf Hf O O O O O Hf Hf Hf O O O O O Hf Hf Hf Hf Hf Hf O Hf O Hf Hf O O O O O Hf Hf O O Hf O O O C O C O C C O O O O O Ag Ag C O C O O O O O", "tags": "011010011110010011100101011000111100001111111011100001110000000000111001221111211121211221222121121212211212212121211212122122221122111121222112111111111111111111111", "positions_angstrom": [[1.5, 6.109, 8.675], [1.57, 7.797, 11.685], [0.732, 1.358, 11.831], [9.453, 1.032, 5.348], [10.064, 9.529, 11.872], [4.208, 8.184, 6.354], [9.647, 2.476, 6.143], [10.46, 8.009, 11.493], [2.164, 1.973, 11.294], [5.723, 10.29, 11.176], [8.272, 4.625, 9.472], [3.072, 6.487, 8.542], [7.533, 4.379, 8.045], [1.956, 1.708, 9.724], [8.498, 3.562, 5.73], [2.8, 2.696, 7.668], [4.876, 4.227, 12.69], [3.044, 5.976, 12.594], [6.943, 8.007, 11.514], [9.347, 2.106, 7.706], [7.524, 4.675, 6.458], [3.07, 7.146, 11.499], [7.769, 8.031, 7.787], [7.605, 5.76, 10.428], [6.704, 9.218, 7.817], [0.005, 6.531, 8.892], [9.334, 7.026, 12.208], [3.265, 4.152, 5.583], [8.193, 6.123, 6.074], [9.105, 8.671, 5.547], [3.251, 4.39, 12.948], [7.259, 3.246, 12.78], [9.476, 0.518, 9.789], [7.535, 2.415, 11.42], [9.963, 10.041, 5.86], [0.976, 9.902, 5.34], [5.645, 8.907, 6.632], [2.952, 1.328, 8.532], [6.119, 2.145, 10.633], [6.362, 4.305, 14.97], [7.782, 6.656, 11.782], [5.678, 8.725, 10.816], [9.867, 0.558, 11.362], [6.322, 4.443, 13.308], [8.13, 8.836, 14.782], [2.338, 2.895, 6.111], [8.503, 1.223, 11.964], [3.491, 6.497, 10.08], [10.213, 7.703, 9.943], [3.351, 7.867, 7.707], [0.69, 3.065, 5.979], [9.98, 10.101, 7.482], [4.397, 5.188, 6.221], [4.963, 1.012, 10.472], [5.866, 8.789, 9.196], [7.08, 5.832, 12.994], [5.934, 4.643, 6.018], [2.359, 10.478, 5.956], [3.961, 5.355, 7.79], [3.424, 9.337, 5.534], [2.252, 0.192, 7.588], [2.692, 1.472, 5.361], [4.458, 0.77, 8.796], [8.807, 7.499, 6.68], [10.143, 7.243, 7.543], [4.354, 6.725, 5.606], [2.772, 6.946, 15.513], [9.763, 5.139, 9.179], [8.376, 3.269, 10.335], [9.003, 0.622, 8.264], [7.481, 0.161, 7.834], [5.07, 5.211, 16.559], [3.639, 4.137, 23.586], [4.789, 2.386, 24.011], [7.85, 7.634, 19.87], [5.468, 2.373, 18.465], [-0.114, 9.365, 18.73], [-0.081, 2.359, 18.338], [10.038, 2.396, 24.015], [1.202, 7.667, 18.36], [3.705, 5.915, 19.996], [1.497, 2.375, 20.262], [2.346, 2.394, 23.962], [-0.034, 6.121, 16.214], [5.109, 4.137, 22.197], [9.004, 5.926, 20.171], [6.447, 7.621, 18.419], [5.108, 7.639, 22.194], [10.035, 9.395, 24.01], [5.18, 9.389, 18.753], [7.593, 9.393, 23.96], [7.635, 7.643, 22.003], [5.11, 0.64, 22.192], [4.051, 3.652, 18.959], [2.344, 9.39, 23.957], [1.224, 0.533, 18.324], [9.237, 4.261, 18.294], [2.388, 0.646, 22.002], [8.993, 9.378, 20.191], [2.386, 7.644, 21.998], [6.549, 0.558, 18.278], [4.786, 9.389, 24.007], [4.783, 5.887, 24.01], [9.024, 2.381, 19.954], [5.232, 5.921, 18.672], [0.974, 9.395, 22.484], [2.47, 0.545, 19.856], [7.637, 4.141, 22.005], [10.034, 5.892, 24.011], [9.249, 0.517, 18.271], [7.592, 5.896, 23.96], [6.457, 5.898, 20.333], [6.227, 2.39, 22.485], [7.899, 0.633, 19.823], [0.977, 2.396, 22.486], [3.71, 9.359, 20.138], [6.554, 4.205, 18.398], [7.638, 0.645, 22.004], [6.456, 9.4, 20.326], [7.596, 2.393, 23.962], [2.438, 4.237, 19.888], [3.636, 7.638, 23.583], [8.887, 7.642, 23.588], [7.92, 4.156, 19.863], [6.223, 5.889, 22.486], [8.89, 4.142, 23.589], [2.342, 5.894, 23.953], [3.642, 0.639, 23.586], [6.246, 0.518, 14.885], [-0.105, 5.915, 18.686], [6.225, 9.391, 22.485], [-0.142, 7.644, 22.198], [1.192, 9.392, 20.334], [6.454, 2.35, 20.281], [1.184, 5.937, 20.332], [4.08, 0.862, 18.697], [8.89, 0.644, 23.589], [2.608, 7.643, 19.794], [-0.14, 0.648, 22.198], [2.388, 4.139, 22.0], [0.972, 5.893, 22.482], [10.198, 2.491, 16.437], [3.654, 1.258, 11.438], [-0.142, 4.143, 22.196], [5.497, 4.163, 16.019], [5.332, 2.978, 16.405], [2.618, 0.152, 14.517], [2.934, 4.039, 14.437], [8.78, 9.801, 14.689], [5.712, -0.171, 15.633], [4.846, 7.384, 14.559], [3.119, 0.9, 15.246], [2.134, 9.9, 13.784], [4.024, 7.697, 18.28], [1.22, 4.252, 18.342], [1.296, 3.301, 15.404], [8.378, 3.292, 15.748], [3.811, 7.15, 15.037], [9.22, 7.667, 18.303], [0.168, 7.23, 15.898], [4.286, 8.241, 11.554], [5.144, 9.614, 16.363], [9.418, 0.258, 14.598], [0.347, 8.325, 15.579], [2.405, 3.471, 11.851]]}, "run_times": ["melt and quench of 2 cells with the learned potential PET-MAD, 64 runs (165 atoms): 2,186 to 5,695 s each on 4 vCPUs (AMD EPYC, Intel Xeon).", "r²SCAN relaxation, 126 runs (165 atoms): 220 to 1,682 s each on 16 vCPUs (AMD EPYC, Intel Xeon).", "HSE06 single point, 4 runs (165 atoms): 579 to 944 s each on 16 vCPUs (AMD EPYC, Intel Xeon)."]}